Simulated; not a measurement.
{"formula": "SmAuPb", "space_group": "P6_3/mmc", "property": "Mössbauer parameters", "of": {"nucleus": "197Au"}, "method": {"name": "r²SCAN", "program": "our DFT code", "known_error": "Those of linear gold(I) were 11 to 38% too small, and those of square-planar gold(III) up to 1.9 mm/s off, most of all where the measured one is near zero."}, "notes": ["Spin–orbit coupling is left out, which can move the gradients at and beside Au and Pb. In our tests it moved some heavy elements' by next to nothing, and Bi's in Bi₂Se₃ by over half.", "The line was fitted to shifts from −1.47 to +2.45 mm/s, so one outside that range may be further off.", "The remaining notes are on the crystal's structure and ground state.", "A real form can lie above another if it is made at high pressure or temperature. DFT can also misrank two forms, as r²SCAN puts rutile above anatase, and hcp Co above bcc.", "Sm is calculated as trivalent, with its 4f electrons held in the core, so their moment and levels are left out. Its PAW file is pslibrary's, regenerated with an added f projector that was set by agreement with VASP.", "The ground state's values with spin–orbit coupling are our DFT code's without it, plus the changes that VASP finds in r²SCAN, since our DFT code can't add it with our PAW files that hold 4f electrons in the core."], "structure": {"cell": {"a": 4.795, "c": 7.696}, "sites": [["Sm", "2a", 0, 0, 0], ["Au", "2c", "1/3", "2/3", 0.25], ["Pb", "2d", "1/3", "2/3", 0.75]], "relaxed_in": "r²SCAN", "starting_structure": "a calculated one from the Materials Project"}, "values": {"sites": {"Au": {"isomer_shift_mm_per_s": null, "quadrupole_splitting_mm_per_s": 1.83, "Vzz_1e21_V_per_m2": 17.2, "asymmetry": 0, "Vzz_axis": "along c"}}}, "ground_state": {"method": "r²SCAN", "program": "our DFT code", "energy_above_hull_meV_per_atom": 180, "magnetic_order_without_4f_moments": "none"}, "notes_on_the_results": {"notes": ["The parameters are for atoms at rest. Velocities are for the γ ray of 77.3 keV. The splitting has the sign of eQVzz, for the ground level's tabulated quadrupole moment Q of +547 mb (Stone, IAEA, INDC(NDS)-0833, 2021).", "At Au the isomer shift comes out as +3.12 mm/s.", "By Löwdin's projections in our DFT code, Au's d orbitals hold 9.65 electrons, and dxy + dx²−y² − (dxz + dyz)/2 − dz² is −0.09, with z along the axis of Vzz. These counts move charge from anions to cations, so they compare only between sites with like neighbours, and to about 0.03 electron. A positive imbalance makes Vzz more positive, but uneven p orbitals, which aren't counted, often outweigh it.", "The isomer shift is against a source in Pt, from the density at the nucleus by a straight line that is fitted to the measured shifts of 12 sites. It misses those by nearly a fifth of their range, so the shift isn't given as a value. Any hyperfine field from the 4f moments of Sm is left out.", "The remaining notes are on the crystal's structure and ground state.", "The crystal lies 180 meV per atom above another structure of this formula, one built by analogy with a form of GdAuPb, in space group F-43m."]}, "run_times": {"this_property": ["Our DFT code, r²SCAN single point with electric field gradients (6 atoms, 3,179 k-points): 30 s on 4 vCPUs (Intel Xeon).", "Our DFT code, r²SCAN single point with electric field gradients on a coarser k-mesh as a check (6 atoms, 1,521 k-points): 32 s on 4 vCPUs (Intel Xeon).", "Our DFT code, r²SCAN single point (6 atoms, 700 k-points, spin-polarised): 39 s on 4 vCPUs (AMD EPYC).", "Together these used 6.7 vCPU-minutes."]}}